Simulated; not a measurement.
{"formula": "CrGe2F6", "space_group": "C2/c", "property": "band gap and magnetic moments under pressure", "method": {"name": "r²SCAN+U+rVV10 (U = 1 eV on Cr), from cells of slightly less and more volume with the shape and atoms relaxed, at 0 K", "program": "dft", "known_error": "In our tests of r²SCAN on nine mostly stiff crystals without moments, the gap's dE/d ln V was on average 1.0 eV from the measured one and its dE/dP 7 meV per GPa, though a soft crystal's error per GPa can be many times that, and those tests say nothing of a magnet's slopes."}, "notes": ["Its molecules, chains or layers are only weakly bound to one another, so the modulus, and any slope per GPa, is rough.", "The remaining notes are on the crystal's structure and ground state.", "In our tests on five chlorides and bromides, the gap in r²SCAN with a U was up to 1.5 eV too narrow. We have tested no fluoride, whose gap may be several eV too narrow.", "r²SCAN+U+rVV10 can choose the wrong magnetic order, or give one to a crystal that really has none."], "caution": "Some of these results are doubtful; see the notes after them.", "values": {"gap_slope_with_pressure_meV_per_GPa": null, "gap_slope_with_log_volume_eV": null, "least_direct_gap_slope_with_log_volume_eV": -4.34, "log_moment_slope_with_log_volume": -0.03, "hydrostatic_bulk_modulus_GPa": 9.5}, "structure": {"cell": {"a": 10.128, "b": 12.084, "c": 5.522, "beta": 119.03}, "sites": [["Cr", "4e", 0, 0.0907, 0.25], ["Ge", "8f", 0.175, 0.3829, 0.6702], ["F", "8f", 0.1126, 0.0788, 0.0401], ["F", "8f", 0.1415, 0.4806, 0.0147], ["F", "8f", 0.2066, 0.1424, 0.5223]], "relaxed_in": "r²SCAN+U+rVV10 (U = 1 eV on Cr)", "starting_structure": "a calculated one from the Alexandria database"}, "ground_state": {"method": "r²SCAN+U+rVV10", "program": "dft", "energy_above_hull_meV_per_atom": 202, "band_gap_eV": 2.55, "magnetic_order": "antiferromagnetic"}, "notes_on_the_results": {"notes": ["With 2% less and more volume (steps of 0.02 in ln V), and the shape and atoms relaxed, in the same magnetic order, the pressure changes by +0.21 and −0.17 GPa, which is a bulk modulus of 9.5 GPa. Each 1% of volume changes a by 0.19%, b by 0.39% and c by 0.49%, and the angles too.", "The r²SCAN+U+rVV10 gap changes by +77 meV when squeezed and by −86 meV when stretched. Those make no single slope, as the bottom of the conduction bands moves to another k-point when stretched. The squeezed side alone gives a dE/d ln V of −3.87 eV and the stretched side −4.29, and neither counts as a result.", "The least direct gap changes by +85 meV when squeezed and by −89 meV when stretched, so its dE/d ln V is −4.34 eV and its dE/dP is 456.2 meV per GPa.", "The integral of the spin density's size, which is 0.45 μB per atom, changes by +0.06% when squeezed and by −0.06% when stretched, so d ln m/d ln V is −0.03.", "In this method a strain lowers the structure's energy, so it is mechanically unstable, and these results are for it with its symmetry kept.", "The remaining notes are on the crystal's structure and ground state.", "Another structure of this formula, one from Alexandria in space group P-1, lies 71 meV per atom below the crystal."]}, "run_times": {"this_property": ["r²SCAN+U+rVV10 relaxation in a fixed cell, 9 runs (36 atoms, 84 k-points, spin-polarised): from 33 s (2 steps) to 2.2 min (6 steps) on 16 vCPUs (AMD EPYC), summing to 12 min.", "r²SCAN+U+rVV10 single point with band energies, 3 runs (36 atoms, 84 k-points, bands at 35 k-points, spin-polarised): 49 to 58 s each on 16 vCPUs (AMD EPYC), summing to 2.8 min.", "Together these used 3.9 vCPU-hours."]}}